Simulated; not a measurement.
{"formula": "Hf3Ni4Sb4", "space_group": "I-42m", "property": "surface energy and band edges", "of": {"face": "(0 0 1)", "terminations": ["half a plane of Ni, with Sb at 1.29 Å beneath it as cut", "half a plane of Ni, with HfSb2 at 1.54 Å beneath it as cut"]}, "method": {"name": "r²SCAN on a slab, with HSE06 for the band edges that are marked so", "program": "dft", "known_error": "In our tests on ten faces, ionisation energies were on average 0.4 eV off in HSE06 and 0.8 in r²SCAN, and up to 1.1 and 1.7 too low (MgO), and seven faces' affinities 0.3 and 0.4 eV off on average, and up to 0.9 and 1.2; the surface energy is untested."}, "notes": ["The slab has no spin, so any moment that Ni would take up at the face is left out.", "The band edges given are the crystal's own.", "The surface stress is rough: in our test on one face of a metal, it went from 0.8 to 1.9 N/m with the mesh and the thickness.", "The cut leaves half of one plane on each side, and a face that ends in a whole plane can have very different values.", "The slab's two sides differ, so its energy and stress are their means, and any pair of numbers is in the order of the terminations.", "The slab is bare and stoichiometric. A learned potential (PET-OMat) chose its cut and starting positions, from which r²SCAN relaxed it, with its middle held. A reconstruction may have been missed.", "The values leave out spin–orbit coupling."], "caution": "Some of these results are doubtful; see the notes after them.", "values": {"mean_surface_energy_J_per_m2": 1.72, "ionisation_energy_eV": [4.34, 4.75], "electron_affinity_eV": [3.55, 3.95], "ionisation_energy_hse06_eV": [4.28, 4.89], "electron_affinity_hse06_eV": [3.43, 4.04], "work_function_eV": [3.83, 4.24], "mean_tensile_surface_stress_averaged_over_directions_N_per_m": 0.8, "outer_atoms_move_out_from_slab_middle_A": [{"Ni": -0.25}, {"Ni": -0.58}]}, "structure": {"cell": {"a": 6.04, "c": 11.932}, "sites": [["Hf", "2a", 0, 0, 0], ["Hf", "4d", 0, 0.5, 0.25], ["Ni", "8i", 0.2393, 0.2393, 0.1292], ["Sb", "4c", 0, 0.5, 0], ["Sb", "4e", 0, 0, 0.2627]], "relaxed_in": "r²SCAN", "starting_structure": "a calculated one from the Open Quantum Materials Database", "slab": {"atoms": 33, "thickness_A": 17.9, "surface_cell": {"a": 6.04, "b": 6.04, "gamma": 90.0}}}, "ground_state": {"method": "r²SCAN", "program": "dft", "energy_above_hull_meV_per_atom": 0, "magnetic_order": "none"}, "notes_on_the_results": {"notes": ["The slab has no gap, because its faces have states of their own or charge passes between them. Moments or a larger reconstruction could open a gap and lower the energy.", "HSE06 was run on a mesh that is coarse for a slab with no gap, so its band edges are less sure.", "The cut breaks 11.0 Ni–Sb (2.57 to 2.64 Å), 8.2 Hf–Ni (2.56 to 2.58 Å) and 8.2 Hf–Sb (2.98 to 3.13 Å) bonds per nm², for the two new faces together.", "Another cut of this face, which the learned potential puts about as low or lower, wasn't calculated to the end or failed a check.", "The remaining notes are on the crystal's structure and ground state.", "Without spin–orbit coupling, a narrow gap in r²SCAN of a compound of Sb, Te, Hg or Tl can be too wide as well as too narrow."]}, "run_times": {"this_property": ["The learned potential PET-OMat, first guess at the structure, which DFT may not use (11 atoms): 15 s on 4 vCPUs (Intel Xeon).", "The learned potential PET-OMat, screening and relaxations of candidate slabs, 3 runs (at most 128 atoms): from 48 s (1 face) to 3.9 min (12 faces) on 16 vCPUs (AMD EPYC), summing to 5.8 min.", "r²SCAN relaxation in a fixed cell, 11 runs (cell with vacuum): from 38 s (22 atoms, 16 k-points, 6 steps) to 5.3 min (66 atoms, 24 k-points, 4 steps) on 16 vCPUs, summing to 19 min.", "r²SCAN single point, 19 runs: from 39 s (44 atoms, 6 k-points, cell with vacuum) to 3.6 min (33 atoms, 72 k-points, cell with vacuum) on 16 vCPUs (Intel Xeon), summing to 33 min.", "r²SCAN single point, 5 runs: from 46 s (11 atoms, 150 k-points) to 2.7 min (22 atoms, 105 k-points) on 4 vCPUs (Intel Xeon), summing to 8.3 min.", "r²SCAN single point with band energies, 2 runs (66 atoms, bands at 14 k-points, cell with vacuum): 6.2 min (45 k-points) and 8.2 min (15 k-points) on 16 vCPUs (Intel Xeon).", "r²SCAN single point with band energies, 2 runs (11 atoms, bands at 1 k-point): 16 s (75 k-points) and 21 s (5×5×5 k-mesh) on 4 vCPUs (Intel Xeon).", "HSE06 single point with band energies (11 atoms, 75 k-points, bands at 6 k-points): 26 s on 16 vCPUs (AMD EPYC).", "HSE06 single point, 4 runs (cell with vacuum): from 2.2 min (22 atoms, 12 k-points) to 9.9 min (44 atoms, 6 k-points) on 16 vCPUs, summing to 21 min.", "Together these used 25 vCPU-hours.", "These runs were for 5 cuts of its faces together."]}}